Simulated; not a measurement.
{"title": "A matched pair for the selective deposition of Mo: Mo(CO)₆, with benzaldehyde as the inhibitor, on TiN(100) and on SiO₂", "precursor": "Mo(CO)₆ [hexacarbonylmolybdenum]", "inhibitor": "benzaldehyde", "series": ["Selective deposition: each precursor, after benzaldehyde, on two surfaces. The first is bare TiN(100), and the second is amorphous SiO₂ with 4.1 OH per nm²", "Selective deposition: Mo(CO)₆ [hexacarbonylmolybdenum], after each inhibitor, on two surfaces. The first is bare TiN(100), and the second is amorphous SiO₂ with 4.1 OH per nm²"], "method": "Plane-wave PAW DFT, on periodic slabs. Learned potentials quenched any glass and proposed the poses and paths, and r²SCAN+rVV10 refined the lowest, so it gives the structures, bond lengths and charges. The other functionals' energies are single points on those structures, with hybrids only where the slab has a gap. A lower pose or path may exist, and only a few sorts of first reaction were searched. On a layer those were up to three sorts at what is left of the surface, and one attack on the inhibitor.", "known_errors": "Such calculations failed our test of whether they predict a measured selectivity. A kinetic rule, which we fixed beforehand, turned their energies into a call of growth on one surface, on the other, or with no selectivity. It was right for 22 of 50 published cases (44%), where always saying “no selectivity” is right for 25. Of the 25 selective cases it got 6 and had 3 backwards, and it called 9 of the other 25 selective. Where all the functionals agreed it was right for 19 of 38. On 24 further cases it got 11, as does that same guess. This tests the slabs, the energies and that rule together, and says nothing of any one energy's accuracy. The simpler comparisons of rates that are given here weren't tested themselves, and neither they nor the methods' agreement should be read as a forecast of whether or where a film grows. Each surface is one small, ideal patch, which is taken to stay as it is. A rate is that of the most reactive site that was found, however scarce, so a face with few such sites can seem as reactive as one with many. Steps, grain boundaries, dirt, later reactions, the precursor's decomposition in the gas and the growth of nuclei are left out, so a ratio of first steps' rates isn't a film's selectivity. This method's transition states missed our check against measurements: r²SCAN+rVV10 put 18 of 19, mostly of small molecules on silicon and metals, lower against the gas than experiments do, and was off by 0.38 eV on average (76% of their mean size, or 3.7 decades in a rate at 250 °C), and rev-vdW-DF2 by 0.30 eV (59%). A second check judged r²SCAN+rVV10's mean errors by pass marks that we fixed beforehand. Its measurements are mostly of small molecules, and its desorptions mostly of weakly bound ones, near 200 K. The 55 free-energy barriers to desorption from metals were 22% off, mostly too high, which passes, but is no better than guessing one value for all (rev-vdW-DF2 was 30% off, mostly too low, and misses). Without Au and Ag r²SCAN+rVV10's error is 32%, which would miss. The 31 on bare oxides and graphite were 18% off, which passes (rev-vdW-DF2 was 29% off, and misses). The 20 prefactors of desorption were 1.5 decades off, mostly too high, which only just passes, but is no better than guessing one value for all. The 16 free-energy barriers to a first reaction on metals were 26% off, mostly too low, which misses (rev-vdW-DF2 was 26% off, mostly too low, and misses). The 14 free-energy barriers to a layer's decomposition on metals were 51% off, mostly too high, which misses, and is no better than guessing one value for all (rev-vdW-DF2 was 50% off, and misses). The worst was four times too high, in a perfect layer that left its fragments no free site, and 3 more layers gave no value. The 10 chances that a precursor reacts at a collision were 4.2 decades off, too high in 8, which misses, and is no better than guessing one value for all (rev-vdW-DF2 was 4.0 decades off, too high in 8, and misses). About half of those references are our estimates from the dose that saturates a face, whereas the calculation is for its best site. The 12 chances that H₂ or CH₄ reacts at a collision with a metal were 1.6 decades off, too high in 12, which passes (rev-vdW-DF2 was 1.0 decades off, too high in 10, and passes). The 43 full layers' densities were 27% off, which misses. On metals the outcome was right for 42 of 43 molecules that react on heating, and 18 of 27 that leave whole, which misses. Another 5 of its slowest cases hadn't ended. No rate was checked for a precursor of Mo, Ru or Hf, on a native oxide, or for any precursor on a layer. The SiO₂ slab isn't in its lowest form. The values here count from the slab as it was prepared, unless they say otherwise.", "definitions": "Energies are electronic ones, in eV, with no zero-point term. A binding energy, a top and a reaction energy count from the surface and the molecule apart, and are negative where they lie lower. A reaction's top is its highest saddle, or what stands in for one, and its products may lie higher still. Its barrier is that top above the whole molecule's bound state, as it's given. No barrier was searched between that state and the gas or a path's start, so the desorption barrier is taken as the binding's size. A reaction's values are those of the site where its path was followed, and its product may lie lower at another. A table of the fastest reaction's rates takes each method's own fastest at each temperature. But on a layer each reaction's way in from the gas was followed too, and gives the top where it's the harder step. A star marks what is bound to the surface, and ·H a molecule or ligand that has taken up a hydrogen.", "rates": {"about": "Rates are by transition-state theory, from each named method's energies on r²SCAN+rVV10's structures, with a value for each temperature. The spread is the range of the methods' logarithms. rev-vdW-DF2 and optB88-vdW are close kin, so their agreement shows little. Gases are ideal, with their translation, rigid rotation, symmetry number and spin. Calculated vibrations are r²SCAN+rVV10's harmonic ones, of the whole molecule and of the surface's light atoms that it engages. A small imaginary one counts as real, and any under 50 cm⁻¹ is raised to that. Estimated vibrations come from a rule of ours, which turns a gas's rigid motions into soft vibrations and is fitted to calculated ones, so their prefactors are only typical ones. On 919 calculated states, most of them outside that fit, it misses the free energy's thermal part by 12% on average (about 13-fold in a rate at 280 °C), and by far more with bulky ligands, so it's shifted to match a like calculated state where there is one. For a bulky precursor that is bonded or reacting on an insulator's layer, that shift instead comes from fits of ours to how tightly its structure is held, made on about 4,000 calculated states. With each face left out in turn, they miss those states' thermal part by 5% on average (about threefold in a rate at 250 °C). They're less sure in the most crowded states, and at a top that is no saddle. On a conductor's layer the same fits are used, and are less sure, since they were made on insulators. They're corrected there by half of their mean miss on the clean face, for that precursor or else for others. Every site is taken to cover 0.2 nm², to match the calculated one, to ignore its neighbours and to trap each molecule that strikes it while it's empty. Desorption follows from that by detailed balance. “At once” marks a constant over kT/h, about 10¹³ s⁻¹, where this theory fails and no spread is given. A reaction's rate is how fast an unreacted site is converted for good, if that were its only reaction. A product can fall back until its by-product leaves, or until a further step uses it up, which is assumed to take a second. Only the time that a site spends unreacted is counted, so a rate can exceed that step's. An H atom that splits off an arriving molecule on a metal is assumed not to return. The rate includes the wait for a molecule, so it can't exceed the collisions, and methods that all reach that limit may still differ on the barrier. Tunnelling, other conformers and a weakly bound molecule's free gliding are left out, so the spread isn't the whole error. These are single steps on an ideal face, and not rates of growth.", "celsius": [150, 250, 350], "pressures_Pa": {"precursor": 10, "inhibitor": 100}}, "surfaces": {"TiN(100)": {"is": "bare TiN(100)", "work_function_eV": {"r²SCAN+rVV10": 2.79}}, "SiO₂": {"is": "amorphous SiO₂ with 4.1 OH per nm²", "note": "This is one patch of 1.5 nm² of one glass, whose sites differ from each other and from other patches'. It has strained small rings, and hollows about 5 Å deep.", "slab's_band_edges_from_the_vacuum_eV": {"r²SCAN+rVV10": {"highest_filled": -8.15, "lowest_empty": -1.93}, "HSE06-D3(BJ)": {"highest_filled": -9.09, "lowest_empty": -1.75}}}}, "precursor_on_the_clean_surfaces": {"TiN(100)": {"cell": "1.16 nm², 104 atoms before the gas, 3×3 k-points and 540 eV", "whole_molecule": {"held_by": "2 bonds between its C and the face's Ti and 4 bonds between its O and the face's Ti", "shortest_distances_Å": {"its C to the face's Ti": 2.12, "its O to the face's Ti": 2.11}, "its_most_stretched_bond": "Mo–C, by 9%", "bader_charge_of_the_bound_molecule_e": -1.31, "binding_energy_eV": {"r²SCAN+rVV10": -1.66, "rev-vdW-DF2": -1.1, "optB88-vdW": -1.33, "spread": "0.56 eV (34%)"}, "vibrations": "calculated", "desorption": {"log10_prefactor_per_second_at_250_C": 19.5, "log10_rate_constant_per_second": {"r²SCAN+rVV10": [0.3, 4.0, 6.5], "rev-vdW-DF2": [7.0, 9.4, 11.0], "optB88-vdW": [4.2, 7.2, 9.1], "spread": [6.7, 5.4, 4.5]}}}, "fastest_reaction_by_r²SCAN+rVV10_at_250_C": {"equation": "Mo(CO)₆ → Mo(CO)₅* + CO* (one of its paths)", "doubts": ["Some of these results are doubtful; see the notes after them."], "sort": "scission of its Mo–CO bond", "lengths_at_its_top_Å": {"Mo–C, parting": 2.5}, "bader_charge_of_the_gas's_atoms_at_its_end_e": -1.59, "barrier_eV": {"r²SCAN+rVV10": 0.57, "rev-vdW-DF2": 0.53, "optB88-vdW": 0.51, "spread": "0.06 eV (11%)"}, "top_eV": {"r²SCAN+rVV10": -1.09, "rev-vdW-DF2": -0.57, "optB88-vdW": -0.82, "spread": "0.52 eV (48%)"}, "reaction_energy_eV": {"r²SCAN+rVV10": -2.49, "rev-vdW-DF2": -1.81, "optB88-vdW": -2.11, "spread": "0.68 eV (27%)"}, "vibrations": "calculated", "log10_prefactor_per_second_at_250_C": 13.7, "notes_on_the_results": {"doubts": ["Its saddle is DFT's version of a proposed path's top, and wasn't joined to the reactants and the product, so a higher one may lie on the way.", "Its reaction energy is that of a lower form of the product, to which no way was calculated."]}}, "log10_rate_of_the_fastest_reaction_per_site_per_second": {"r²SCAN+rVV10": [4.2, 4.2, 3.8], "rev-vdW-DF2": [4.1, 1.4, -1.3], "optB88-vdW": [4.2, 3.9, 1.1], "spread": [0.1, 2.8, 5.1]}, "other_reactions": [{"equation": "Mo(CO)₆ → MoC₆O₆*, with new covalent bonds", "no_result": "DFT followed it, but its top, its product or its rate was unsound, so its values are left out. As calculated it wasn't clearly faster than those that are given, though it might be."}, {"equation": "Mo(CO)₆ → Mo(CO)₅* + CO* (one of its paths)", "doubts": ["Some of these results are doubtful; see the notes after them."], "r²SCAN+rVV10": {"top_eV": -0.45, "reaction_energy_eV": -2.49}, "notes_on_the_results": {"doubts": ["Its saddle is very loose, or another motion's.", "Its reaction energy is that of a lower form of the product, to which no way was calculated."]}}]}, "SiO₂": {"cell": "1.45 nm², 101 atoms before the gas, 1×1 k-points and 540 eV", "whole_molecule": {"held_by": "2 hydrogen bonds between its O and the face's H", "shortest_distances_Å": {"its O to the face's H": 1.9}, "bader_charge_of_the_bound_molecule_e": 0.0, "binding_energy_eV": {"r²SCAN+rVV10": -0.76, "rev-vdW-DF2": -0.64, "optB88-vdW": -0.95, "HSE06-D3(BJ)": -0.89, "ωB97M-V": -0.78, "spread": "0.31 eV (41%)"}, "vibrations": "calculated", "desorption": {"log10_prefactor_per_second_at_250_C": 17.6, "log10_rate_constant_per_second": {"r²SCAN+rVV10": [9.9, 11.4, 12.3], "rev-vdW-DF2": [11.3, 12.5, "at once"], "optB88-vdW": [7.5, 9.5, 10.8], "HSE06-D3(BJ)": [8.3, 10.1, 11.3], "ωB97M-V": [9.6, 11.1, 12.2], "spread": [3.8, 3.0, null]}}}, "fastest_reaction_by_r²SCAN+rVV10_at_250_C": {"equation": "Mo(CO)₆ → Mo(CO)₅* + CO", "sort": "loss of its CO to the gas", "lengths_at_its_top_Å": {"Mo–C, parting": 3.02, "Mo–O, forming": 2.88}, "barrier_eV": {"r²SCAN+rVV10": 1.13, "rev-vdW-DF2": 1.16, "optB88-vdW": 1.09, "HSE06-D3(BJ)": 1.14, "ωB97M-V": 0.99, "spread": "0.17 eV (15%)"}, "top_eV": {"r²SCAN+rVV10": 0.37, "rev-vdW-DF2": 0.52, "optB88-vdW": 0.14, "HSE06-D3(BJ)": 0.25, "ωB97M-V": 0.22, "spread": "0.38 eV (103%)"}, "reaction_energy_with_the_by_product_in_the_gas_eV": {"r²SCAN+rVV10": 0.25, "rev-vdW-DF2": 0.41, "optB88-vdW": 0.06, "HSE06-D3(BJ)": 0.16, "ωB97M-V": 0.05, "spread": "0.36 eV (144%)"}, "desorption_barrier_of_the_by_product_eV": {"r²SCAN+rVV10": 0.11, "rev-vdW-DF2": 0.09, "optB88-vdW": 0.14, "HSE06-D3(BJ)": 0.12, "ωB97M-V": 0.11, "spread": "0.05 eV (45%)"}, "vibrations": "calculated", "log10_prefactor_per_second_at_250_C": 13.3}, "log10_rate_of_the_fastest_reaction_per_site_per_second": {"r²SCAN+rVV10": [-5.7, -4.7, -4.0], "rev-vdW-DF2": [-7.4, -6.1, -5.2], "optB88-vdW": [-2.9, -2.5, -2.1], "HSE06-D3(BJ)": [-4.2, -3.5, -3.0], "ωB97M-V": [-3.8, -3.2, -2.7], "spread": [4.5, 3.6, 3.1]}}}, "inhibitor_on_the_clean_surfaces": {"TiN(100)": {"cell": "1.16 nm², 104 atoms before the gas, 3×3 k-points and 540 eV", "whole_molecule": {"held_by": "1 bond between its O and the face's Ti and 4 bonds between its C and the face's Ti", "shortest_distances_Å": {"its O to the face's Ti": 1.95, "its C to the face's Ti": 2.53}, "its_most_stretched_bond": "O–C, by 11%", "bader_charge_of_the_bound_molecule_e": -1.15, "binding_energy_eV": {"r²SCAN+rVV10": -2.34, "rev-vdW-DF2": -1.88, "optB88-vdW": -2.06, "spread": "0.46 eV (20%)"}, "vibrations": "calculated", "desorption": {"log10_prefactor_per_second_at_250_C": 19.1, "log10_rate_constant_per_second": {"r²SCAN+rVV10": [-8.3, -3.0, 0.5], "rev-vdW-DF2": [-2.8, 1.4, 4.2], "optB88-vdW": [-4.9, -0.3, 2.8], "spread": [5.5, 4.4, 3.7]}}}, "fastest_reaction_by_r²SCAN+rVV10_at_250_C": {"equation": "benzaldehyde → C₇H₅O* + H*, by C–H scission, on the face's metal atoms", "doubts": ["Some of these results are doubtful; see the notes after them."], "sort": "scission of one of its C–H bonds on the face's metal atoms", "lengths_at_its_top_Å": {"C–H, parting": 2.08}, "bader_charge_of_the_gas's_atoms_at_its_end_e": -1.34, "barrier_eV": {"r²SCAN+rVV10": 1.93, "rev-vdW-DF2": 1.88, "optB88-vdW": 1.83, "spread": "0.10 eV (5%)"}, "reaction_energy_eV": {"r²SCAN+rVV10": -0.74, "rev-vdW-DF2": -0.29, "optB88-vdW": -0.54, "spread": "0.45 eV (61%)"}, "vibrations": "calculated", "log10_prefactor_per_second_at_250_C": 13.6, "notes_on_the_results": {"doubts": ["By r²SCAN+rVV10 at 250 °C its H could return within a second, so its rate holds only if that H is carried off.", "Its reaction energy is that of a lower form of the product, to which no way was calculated."]}}, "other_reactions": [{"equation": "benzaldehyde → C₇H₆O*, with new covalent bonds", "r²SCAN+rVV10": {"reaction_energy_eV": -1.45}, "notes_on_the_results": {"doubts": ["At 250 °C its product mostly falls back."]}}, {"equation": "benzaldehyde → C₇H₅O* + H*, by C–H scission, with the H going to the face's N", "notes_on_the_results": {"doubts": ["At 250 °C its product mostly falls back."]}}]}, "SiO₂": {"cell": "1.45 nm², 101 atoms before the gas, 1×1 k-points and 540 eV", "whole_molecule": {"held_by": "2 hydrogen bonds between its O and the face's H", "shortest_distances_Å": {"its O to the face's H": 1.7}, "bader_charge_of_the_bound_molecule_e": 0.08, "binding_energy_eV": {"r²SCAN+rVV10": -1.34, "rev-vdW-DF2": -1.26, "optB88-vdW": -1.52, "HSE06-D3(BJ)": -1.42, "ωB97M-V": -1.31, "spread": "0.26 eV (19%)"}, "vibrations": "calculated", "desorption": {"log10_prefactor_per_second_at_250_C": 18.5, "log10_rate_constant_per_second": {"r²SCAN+rVV10": [3.9, 6.7, 8.6], "rev-vdW-DF2": [4.7, 7.4, 9.2], "optB88-vdW": [1.6, 4.9, 7.1], "HSE06-D3(BJ)": [2.9, 5.9, 7.9], "ωB97M-V": [4.1, 6.9, 8.8], "spread": [3.1, 2.5, 2.1]}}}, "fastest_reaction_by_r²SCAN+rVV10_at_250_C": {"equation": "O–H* + benzaldehyde → O–(benzaldehyde·H)*", "doubts": ["Some of these results are doubtful; see the notes after them."], "sort": "addition of the face's O–H across its C=O bond", "lengths_at_its_top_Å": {"O–H, parting": 2.07, "H–O, forming": 0.98, "C–O, forming": 2.31}, "bader_charge_of_the_gas's_atoms_at_its_end_e": 0.05, "barrier_eV": {"r²SCAN+rVV10": 1.45, "rev-vdW-DF2": 1.34, "optB88-vdW": 1.35, "HSE06-D3(BJ)": 1.52, "ωB97M-V": 1.54, "spread": "0.20 eV (14%)"}, "reaction_energy_eV": {"r²SCAN+rVV10": -0.96, "rev-vdW-DF2": -0.83, "optB88-vdW": -1.01, "HSE06-D3(BJ)": -1.09, "ωB97M-V": -1.03, "spread": "0.26 eV (27%)"}, "vibrations": "calculated", "log10_prefactor_per_second_at_250_C": 12.9, "notes_on_the_results": {"doubts": ["By r²SCAN+rVV10 at 250 °C its product mostly falls back, so its rate rests on the assumed further step, and would be higher if that is quicker.", "Its reaction energy is that of a lower form of the product, to which no way was calculated."]}}, "other_reactions": [{"equation": "benzaldehyde → C₇H₆O*, with new covalent bonds", "r²SCAN+rVV10": {"reaction_energy_eV": -1.39}}]}}, "inhibitor_layers": {"TiN(100)": {"form": "a layer of whole benzaldehyde molecules (benzaldehyde → benzaldehyde*)", "doubts": ["Some of these results are doubtful; see the notes after them."], "molecules_in_the_cell": 4, "molecules_per_nm2": 2.2, "height_Å": 3.6, "bonds_to_the_face": {"O–Ti": {"for_each_molecule": 1.0, "mean_Å": 1.96}, "C–Ti": {"for_each_molecule": 1.5, "mean_Å": 2.56}}, "share_of_the_face_hidden_from_above": 0.89, "widest_opening_from_above_Å": 1.1, "widest_opening_with_one_missing_Å": 6.0, "notes_on_the_results": {"doubts": ["In the full layer 2 of the 4 molecules carry an unpaired electron."]}}, "SiO₂": {"form": "a layer of C₇H₇O from benzaldehyde, held by C–O bonds, in place of some of the face's H (benzaldehyde + H* → C₇H₇O*)", "molecules_in_the_cell": 5, "molecules_per_nm2": 3.4, "height_Å": 5.0, "bonds_to_the_face": {"C–O": {"for_each_molecule": 1.0, "mean_Å": 1.44}}, "hydrogen_bonds": {"its O–H to the face's O": {"for_each_molecule": 0.4, "mean_Å": 1.98}}, "share_of_the_face_hidden_from_above": 0.85, "widest_opening_from_above_Å": 2.9, "widest_opening_with_one_missing_Å": 3.8, "face's_protons_left_in_the_cell": {"O–H": 1}, "notes_on_the_results": {"doubts": ["By r²SCAN+rVV10 this form wouldn't be taken up in 100 s at 100 Pa and then stay for a second, between 100 and 300 °C, so the layer may not form."]}}}, "precursor_on_a_full_layer": {"SiO₂": "It wasn't calculated, since this layer isn't shown to stay at any of these temperatures, by any of the methods."}, "precursor_on_a_layer_with_one_molecule_missing": {"TiN(100)": {"note": "These take the layer as given, though r²SCAN+rVV10 doesn't show it to stay at 350 °C.", "cell": "1.78 nm², with 202 atoms in the slab and its layer, 2×2 k-points and a cutoff of 540 eV", "doubts": ["Some of these results are doubtful; see the notes after them."], "not_searched": ["The clean face's reaction Mo(CO)₆ → MoC₆O₆*, with new covalent bonds wasn't searched here.", "The products of scission of its Mo–CO bond didn't keep their bonds as DFT relaxed them."], "whole_molecule": {"held_by": "bonding of its C to the face's Ti and bonding of its O to the face's Ti", "shortest_distances_Å": {"its O to the face's Ti": 2.1, "its C to the face's Ti": 2.17}, "height_of_its_Mo_above_the_undisturbed_layer's_highest_heavy_atom_Å": -0.1, "bader_charge_of_the_bound_molecule_e": -1.15, "binding_energy_eV": {"r²SCAN+rVV10": -1.41, "rev-vdW-DF2": -0.93, "optB88-vdW": -1.26, "spread": "0.48 eV (34%)"}, "vibrations": "estimated", "desorption": {"log10_prefactor_per_second_at_250_C": 18.9, "log10_rate_constant_per_second": {"r²SCAN+rVV10": [3.1, 6.1, 8.2], "rev-vdW-DF2": [8.8, 10.7, 12.0], "optB88-vdW": [4.9, 7.6, 9.4], "spread": [5.7, 4.6, 3.8]}}}, "fastest_reaction_by_r²SCAN+rVV10_at_250_C": {"equation": "[C₇H₆O]* + Mo(CO)₆ → [C₇H₆O]Mo(CO)₅* + CO, where the inhibitor's group is in square brackets", "doubts": ["Some of these results are doubtful; see the notes after them."], "sort": "an attack at a lone pair of the inhibitor's O", "reaction_energy_with_the_by_product_in_the_gas_eV": {"r²SCAN+rVV10": -0.24, "rev-vdW-DF2": 0.06, "optB88-vdW": -0.21, "spread": "0.30 eV (125%)"}, "vibrations": "estimated", "notes_on_the_results": {"doubts": ["No barrier was found on the path to its product.", "That nothing hinders its way from the gas is the learned potential's finding alone.", "The search took the layer to a lower form. Relaxed alone in r²SCAN+rVV10, it lies 0.15 eV lower for the products on the surface, and that energy counts from it. No barrier to the layer's change was calculated."]}}, "log10_rate_of_the_fastest_reaction_per_site_per_second": {"r²SCAN+rVV10": [1.7, 2.1, 1.7], "rev-vdW-DF2": [-0.4, -0.5, -0.5], "optB88-vdW": [3.0, 2.3, 1.9], "spread": [3.4, 2.8, 2.4]}, "notes_on_the_results": {"doubts": ["The search took the layer to a lower form. Relaxed alone in r²SCAN+rVV10, it lies 0.35 eV lower for the bound precursor, and that energy counts from it. No barrier to the layer's change was calculated."]}}, "SiO₂": "It wasn't calculated, since this layer isn't shown to stay at any of these temperatures, by any of the methods."}, "comparison": {"about": "These are calculated steps on ideal slabs, and no forecast of whether or where a film grows, even where the methods agree. A rule that we built on such steps called 22 of 50 published cases of selective deposition rightly (44%), where always saying “no selectivity” gets 25. What follows comes from the same states as the rates above. The precursor's uptake is how often an empty site gains it for at least a second. Where the bound molecule stays that long, every collision is assumed to count, less any that a calculated saddle before that state turns back. Otherwise it's the collisions times the chance of its likeliest reaction that leaves its central atom there. It has a range where a product can fall back or carry that atom off, or where the whole molecule, if it ignored its neighbours, would fill most sites but leaves within a second, as the further step that uses that state up takes a second or no time. Where r²SCAN+rVV10 has a by-product leave within that second, its calculated exit is the further step, and gives no range. By our own criterion the inhibitor stays where a lone molecule takes the layer's form within 100 s at 100 Pa, and then can't return to the gas within a second. A form that loses an H to a metal, or an acidic one to a bare metallic nitride's N or a metal's adsorbed O (whose hop to the metal is assumed), stays instead unless it's over 0.2 eV uphill in free energy, with that H adsorbed or gone as H₂ at 0.1 Pa, and always where we lack the H's energy. The layer is then taken to be complete, unless heat removes one of its molecules, or takes one over the top of a scission on a metal (other than a β hydrogen's), within a second, which may only thin it, and the precursor then has no rate. Nor has it where a form that wouldn't last crosses such a top, or loses one of two fragments other than H, sooner than it returns to the gas. Otherwise, where no form stays the surface is taken to be clean, though a few molecules may still break there, and where only another form does, whose layer wasn't calculated, the precursor has no rate. A layer is full by our own cut-off on what a further molecule gains, and a missing molecule's site is as it was before the inhibitor came. Further bonds, cross-links and reactions of a molecule's leftover ligands are left out, and only a few sorts of loss were searched. A form that has given off a by-product is assumed not to return, though on a hydroxylated oxide it might, by taking a neighbouring OH's proton.", "the_inhibitor's_fate": {"TiN(100)": {"r²SCAN+rVV10": ["stays", "stays", "doesn't stay"], "rev-vdW-DF2": ["stays", "doesn't stay", "doesn't stay"], "optB88-vdW": ["stays", "is thinned by heat", "doesn't stay"]}, "SiO₂": {"r²SCAN+rVV10": ["doesn't stay", "doesn't stay", "doesn't stay"], "rev-vdW-DF2": ["doesn't stay", "doesn't stay", "doesn't stay"], "optB88-vdW": ["doesn't stay", "doesn't stay", "doesn't stay"], "HSE06-D3(BJ)": ["reacts too slowly to stay", "doesn't stay", "doesn't stay"], "ωB97M-V": ["reacts too slowly to stay", "doesn't stay", "doesn't stay"]}}, "log10_of_the_precursor's_uptake_on_TiN(100)_over_that_on_SiO₂": {"without the inhibitor": {"r²SCAN+rVV10": [9.9, 8.8, 7.8], "rev-vdW-DF2": [11.5, "7.5 to 9.5", "3.9 to 7.8"], "optB88-vdW": [7.1, 6.4, "3.2 to 6.1"], "spread": [4.4, 3.1, 4.6]}}, "at_250_C": {"the inhibitor": "By r²SCAN+rVV10, on TiN(100) the inhibitor stays, and on SiO₂ it doesn't stay. On TiN(100) the full layer's last molecule desorbs in about 10^0 s. On TiN(100) no rate is given for the layer's loss by H₂. By rev-vdW-DF2, on TiN(100) it doesn't stay. By optB88-vdW, on TiN(100) it is thinned by heat.", "without the inhibitor": "By r²SCAN+rVV10, on TiN(100) the precursor is taken up by reacting (Mo(CO)₆ → Mo(CO)₅* + CO* (one of its paths)), at about 10^4 s⁻¹. On TiN(100) part of that reaction's way has no calculated top, so the rate may be too high. On SiO₂ the precursor is taken up by reacting (Mo(CO)₆ → Mo(CO)₅* + CO), at about 10^-5 s⁻¹. Its calculated uptake is at least tenfold faster on TiN(100) by all 3 methods."}}, "run_times": {"about": "Measured hours of all the calculations that this pair draws on, most of which other records share. A card is a GPU.", "programs": ["dft", "dft", "PET-MAD-S 1.6.0", "simple-dftd3 1.7"], "r²SCAN+rVV10": {"core_hours": 2499.11}, "rev-vdW-DF2": {"core_hours": 155.65}, "optB88-vdW": {"core_hours": 170.11}, "HSE06-D3(BJ)": {"core_hours": 0.22, "card_hours": 0.1}, "ωB97M-V": {"core_hours": 0.92, "card_hours": 0.2}, "searches, and other runs": {"core_hours": 513.18, "card_hours": 0.22}}}